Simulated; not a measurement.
{"formula": "Hf0.1Ti0.9S3", "space_group": "P2_1/m", "property": "random alloy", "of": {"alloy": "Hf1-xTixS3", "x": 0.9}, "method": {"name": "r²SCAN+rVV10 on a special quasirandom cell of 120 atoms, at 0 K and without the entropy of mixing; the gap is HSE06's without spin–orbit coupling, self-consistent on one k-point, plus what a dense mesh adds in the end members, and with degenerate band edges averaged", "program": "The DFT code, and icet 4.0 for the arrangement", "known_error": "In our tests on 150 semiconductors to which it gave 1 to 4 eV, HSE06 missed the measured gap by 0.3 eV on average, and was up to about 1 eV too narrow in ionic ones."}, "notes": ["A point with no name holds a band edge of an end member, and in the alloy may lie on a valley's slope.", "In our tests two codes' mixing energies differed by up to 1.3 meV per atom, which here would be 0.06 eV in the interaction parameter.", "The cell holds only 3 Hf atoms, so it is a rough stand-in for a random alloy, above all for the bowing.", "The distances are means over each shared site's 8 nearest atoms.", "Coordinates of k are in the reciprocal axes of the conventional cell."], "caution": "Some of these results are doubtful; see the notes after them.", "structure": {"cell": {"a": 5.008, "b": 3.423, "c": 8.843, "beta": 97.33}, "sites": [[{"Hf": 0.1, "Ti": 0.9}, "2e", 0.2161, 0.25, 0.3476], ["S", "2e", 0.0282, 0.25, 0.8221], ["S", "2e", 0.6218, 0.25, 0.8256], ["S", "2e", 0.7382, 0.25, 0.4496]], "relaxed_in": "r²SCAN+rVV10", "starting_structure": "one between the relaxed HfS3 and TiS3, both begun in the structure of HfS3, which is a calculated one from the Materials Project"}, "values": {"band_gap_eV": 1.15, "band_gap_with_spin_orbit_eV": 1.15, "gap_type": null, "valence_top_at": "Γ", "conduction_bottom_at": "zone-boundary point k = (0, 0, 0.5)", "least_direct_gap_eV": 1.18, "gaps_to_the_conduction_edge_at_other_points_eV": {"near k = (0.2, 0, −0.05)": 1.39, "zone-boundary point k = (0.5, 0, −0.5)": 1.47, "zone-boundary point k = (0.5, 0, 0)": 1.57}, "bowing_at_this_x_eV": 0.23, "end_members_gaps_in_this_structure_eV": {"HfS3": 1.97, "TiS3": 1.08}, "mixing_energy_meV_per_atom": 2.3, "interaction_parameter_eV_per_shared_site": 0.101, "formation_energy_eV_per_atom": -1.182, "density_g_per_cm3": 3.47, "volume_Å3_per_atom": 18.79, "volume_above_vegards_law_percent": 0.2, "mean_nearest_neighbour_distances_Å": {"Hf–S": 2.6, "Ti–S": 2.52}}, "ground_state": {"method": "r²SCAN+rVV10", "program": "dft", "energy_above_hull_meV_per_atom": 2}, "notes_on_the_results": {"notes": ["The direct and indirect gaps are too close to tell which is the smaller.", "The structure is the supercell's average, in HfS3's symmetry, and the atoms lie up to 0.12 Å from its sites. A learned potential took the relaxation's first steps, and DFT finished it.", "The formation energy is relative to ω-Ti (lower in r²SCAN+rVV10 than its usual form), hcp Hf and orthorhombic S₈."]}, "run_times": {"this_property": ["r²SCAN+rVV10 single point, 2 runs (8 atoms): 5 s (40 k-points) and 16 s (60 k-points, spin-polarised) on 4 vCPUs.", "r²SCAN+rVV10 relaxation, 2 runs (8 atoms): 10 s (60 k-points, 7 steps) and 31 s (252 k-points, 4 steps) on 4 vCPUs (Intel Xeon).", "r²SCAN+rVV10 single point with band energies (8 atoms, 60 k-points, bands at 126 k-points): 14 s on 16 vCPUs (Intel Xeon).", "r²SCAN+rVV10 single point with band energies, 2 runs (8 atoms, 60 k-points): 8 s (bands at 32 k-points) and 17 s (bands at 11 k-points) on 4 vCPUs.", "r²SCAN+rVV10+SOC single point with band energies (8 atoms, 40 k-points, bands at 12 k-points): 23 s on 4 vCPUs (Intel Xeon Platinum 8488C).", "The learned potential PET-MAD, first guess at the structure, which DFT may not use (8 atoms): 10 s on 4 vCPUs (AMD EPYC).", "r²SCAN+rVV10 single point, 6 runs (8 atoms): from 4 s (80 k-points, light settings) to 7 s (80 k-points, spin-polarised, light settings) on 4 vCPUs (AMD EPYC), summing to 36 s.", "r²SCAN+rVV10 relaxation, 3 runs: from 10 s (8 atoms, 288 k-points, 3 steps) to 2.8 min (120 atoms, 2×2×2 k-mesh, 6 steps) on 16 vCPUs (Intel Xeon), summing to 3.2 min.", "r²SCAN+rVV10 single point with band energies, 2 runs: 3 s (8 atoms, 150 k-points, bands at 244 k-points) and 41 s (120 atoms, 1 k-point, bands at 5 k-points) on 16 vCPUs.", "r²SCAN+rVV10 single point with band energies, 4 runs (8 atoms): from 3 s (15 k-points, bands at 5 k-points) to 6 s (150 k-points, bands at 22 k-points) on 4 vCPUs (AMD EPYC), summing to 17 s.", "The learned potential PET-MAD, relaxations of the shaken end members, with the choice of their supercell (120 atoms): 51 s on 4 vCPUs (AMD EPYC).", "HSE06 single point with band energies, 4 runs (8 atoms, bands at 5 k-points): from 8 s (120 k-points) to 30 s (15 k-points) on 16 vCPUs, summing to 78 s.", "icet and the learned potential PET-MAD, search for a special quasirandom structure, and its relaxation to start DFT from (120 atoms): 37 s on 4 vCPUs (Intel Xeon).", "r²SCAN+rVV10+SOC single point with band energies, 2 runs (8 atoms, 15 k-points, bands at 5 k-points): 6 to 7 s each on 4 vCPUs (AMD EPYC).", "HSE06 single point with unfolded bands (120 atoms, 1 k-point, bands at 5 k-points): 59 min on 32 vCPUs (Intel Xeon).", "Together these used 33 vCPU-hours.", "Of these, the runs added for a random alloy's supercell (methods run: r²SCAN+rVV10, a learned potential, HSE06, r²SCAN+rVV10+SOC) used 33 vCPU-hours.", "A calculation may also rest on runs that weren't added for it.", "Its runs, timed or not, include those on its pure end members."]}}